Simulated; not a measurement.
{"formula": "MnPd3In2", "space_group": "P4/mmm", "property": "electric field gradients and quadrupole couplings", "method": {"name": "r²SCAN", "program": "our DFT code", "known_error": "In our tests on 74 crystals, none a known magnet or with a U, 83 quadrupole couplings lay typically 10% from the measured ones, but small ones can be far off, and in four salts with nearly degenerate d orbitals Fe's Mössbauer splittings were mostly 1.6 to 3 times too large."}, "notes": ["The gradients are for atoms at rest. Vzz is the tensor's principal value of largest size. A coupling is the size of eQVzz/h, for the isotope's tabulated quadrupole moment Q (Stone, IAEA, INDC(NDS)-0833, 2021). A site's number counts its element's sites in the structure's order.", "Spin–orbit coupling is left out, which can move the gradients at and beside In. In our tests it moved some heavy elements' by next to nothing, and Bi's in Bi₂Se₃ by over half.", "The gradients are those of the magnetic state, whose order, uneven filling of the orbitals or slight distortion can give a site a gradient or an asymmetry that the structure's symmetry forbids. Where it makes a site's atoms differ, the largest is given. An NQR line leaves out the hyperfine field of that order, which would split it.", "The remaining notes are on the crystal's structure and ground state.", "r²SCAN can give a metal moments that are too large, or that the real one lacks, and can choose the wrong order."], "caution": "Some of these results are doubtful; see the notes after them.", "values": {"sites": {"Mn": {"Vzz_1e21_V_per_m2": 1.77, "asymmetry": 0.0, "isotope": "55Mn", "quadrupole_coupling_size_MHz": 14.1, "highest_NQR_line_MHz": 4.23}, "Pd1": {"Vzz_1e21_V_per_m2": null}, "Pd2": {"Vzz_1e21_V_per_m2": -2.58, "asymmetry": 0.0, "isotope": "105Pd", "quadrupole_coupling_size_MHz": 41.2, "highest_NQR_line_MHz": 12.4}, "In": {"Vzz_1e21_V_per_m2": -2.04, "asymmetry": 0.0, "Vzz_axis": "along c (towards a neighbouring Mn)", "isotope": "115In", "quadrupole_coupling_size_MHz": 38.1, "highest_NQR_line_MHz": 6.35}}}, "structure": {"cell": {"a": 3.236, "c": 9.528}, "sites": [["Mn", "1a", 0, 0, 0], ["Pd", "1d", 0.5, 0.5, 0.5], ["Pd", "2h", 0.5, 0.5, 0.1557], ["In", "2g", 0, 0, 0.3256]], "relaxed_in": "r²SCAN", "starting_structure": "a calculated one from the Alexandria database"}, "ground_state": {"method": "r²SCAN", "program": "our DFT code", "energy_above_hull_meV_per_atom": 27, "magnetic_order": "antiferromagnetic"}, "notes_on_the_results": {"notes": ["In 10²¹ V/m², Vzz comes out as −0.01 (asymmetry 0.00) at Pd1. That isn't given as a value, since it changes much with the k-points.", "By Löwdin's projections, In's p orbital along the axis of Vzz holds 0.80 electrons, and the two across it 0.72 each on average. These counts move charge from anions to cations, so they compare only between sites with like neighbours, and to about 0.03 electron. In our tests an imbalance of under 0.2 electron followed the gradient poorly.", "The gradient at Pd2 is what is left of large parts that cancel. In our repeats of gradients over 0.3 × 10²¹ V/m² that passed our other checks, our DFT code's and VASP's sizes differed by over a quarter at 3 of 36 sites of Pd and 12 of 55 of Pt.", "At Mn and Pd2, a coarser mesh of k-points may change the gradient by up to a quarter, or by 0.04 × 10²¹ V/m² where it is small."]}, "run_times": {"this_property": ["Our DFT code, r²SCAN single point with electric field gradients, 2 runs (12 atoms, spin-polarised): 15 s (484 k-points) and 31 s (968 k-points) on 16 vCPUs (AMD EPYC).", "Our DFT code, r²SCAN single point (12 atoms, 484 k-points, spin-polarised): 21 s on 16 vCPUs (AMD EPYC).", "Together these used 18 vCPU-minutes."]}}